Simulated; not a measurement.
{"material": "amorphous Cu₅₆B₂₂P₂₂", "nominal_atomic_percent": {"B": 22.0, "Cu": 56.0, "P": 22.0}, "how_its_cells_were_made": "The learned potential PET-MAD-S 1.6 cooled 6 melts of about 100 atoms (starting temperature 1900 to 2200 K) at 53 to 61 K/ps, with its pressure corrected to DFT's, to 45% of their starting temperature, and then to 300 K in a few ps. VASP, in r²SCAN at one k-point, without spin, then relaxed each glass's atoms and volume at 0 K. So fast a quench leaves more disorder than a real glass has, and the composition may really crystallise or unmix.", "cell": "Number 4 of 5. One cell's values scatter about the glass's.", "atoms_in_the_cell": {"B": 22, "Cu": 56, "P": 22}, "structure": {"method": "A learned potential's quench, relaxed in r²SCAN by VASP.", "cubic_cell_side_angstrom": 10.721, "positions_angstrom": {"B": [[4.17, 3.1, 8.16], [8.63, 0.8, 2.85], [7.86, 2.18, 3.62], [3.05, 9.6, 4.32], [4.65, 9.8, 4.86], [7.4, 0.5, 3.95], [2.35, 8.05, 6.95], [0.2, 1.21, 7.33], [2.25, 9.54, 2.87], [2.53, 7.24, 0.77], [1.74, 8.56, 1.61], [3.23, 8.37, 10.03], [6.58, 3.89, 9.69], [1.26, 5.87, 4.86], [4.39, 9.62, 10.27], [5.76, 2.83, 8.72], [7.19, 4.87, 0.13], [6.01, 10.39, 4.15], [1.5, 7.08, 5.92], [9.51, 8.96, 7.52], [2.51, 8.22, 8.53], [2.05, 5.52, 0.84]], "Cu": [[9.84, 3.15, 6.44], [5.7, 4.72, 7.57], [4.15, 6.96, 7.64], [7.97, 3.33, 8.01], [1.05, 4.7, 9.33], [7.66, 2.81, 0.61], [8.24, 7.6, 6.59], [7.74, 10.01, 8.02], [10.18, 3.13, 1.54], [10.41, 7.6, 1.47], [3.09, 2.74, 3.34], [6.32, 4.23, 5.1], [3.03, 6.25, 9.74], [3.76, 5.17, 5.64], [7.73, 1.99, 5.71], [9.29, 10.37, 4.44], [2.47, 5.27, 3.3], [10.32, 10.48, 10.55], [5.61, 8.91, 6.71], [8.7, 4.02, 4.3], [1.23, 7.8, 3.9], [7.95, 7.23, 2.92], [7.86, 5.65, 8.8], [7.82, 6.96, 0.23], [1.08, 10.26, 4.64], [2.28, 0.19, 1.33], [6.6, 0.15, 1.85], [8.0, 9.57, 0.02], [5.87, 6.62, 5.63], [10.32, 5.89, 3.33], [10.36, 8.39, 5.69], [8.47, 4.95, 1.81], [0.11, 10.05, 2.23], [5.66, 1.81, 3.82], [1.36, 4.71, 6.74], [6.07, 5.93, 1.79], [4.23, 10.62, 2.88], [4.65, 7.74, 0.66], [0.52, 7.55, 7.85], [2.68, 10.32, 9.2], [5.24, 3.82, 0.68], [5.62, 5.94, 9.89], [3.3, 7.69, 2.71], [9.3, 4.25, 10.22], [10.0, 5.81, 5.91], [0.6, 3.98, 4.44], [3.63, 7.76, 5.27], [4.07, 2.02, 9.94], [5.69, 8.31, 3.65], [5.58, 0.56, 6.1], [9.95, 2.02, 3.88], [5.3, 10.69, 8.69], [10.08, 6.52, 9.87], [1.1, 8.42, 10.29], [3.28, 10.04, 6.54], [6.02, 8.52, 9.49]], "P": [[8.8, 0.88, 0.97], [9.86, 4.87, 8.01], [4.59, 0.39, 0.66], [1.39, 2.36, 6.39], [9.76, 8.43, 3.45], [3.1, 3.99, 1.41], [3.25, 4.8, 8.0], [3.55, 1.79, 6.85], [0.77, 0.88, 9.06], [0.11, 5.36, 1.04], [7.96, 6.06, 4.86], [6.44, 7.08, 7.84], [1.37, 1.75, 4.32], [6.75, 3.57, 2.73], [9.63, 8.63, 9.39], [6.65, 8.45, 1.5], [4.37, 2.98, 5.18], [1.55, 2.33, 1.18], [4.64, 6.14, 3.65], [6.87, 1.39, 7.79], [1.83, 2.6, 9.78], [9.8, 10.6, 6.6]]}}, "density": {"method": "The volume that VASP's r²SCAN gave after the learned potential's quench.", "known_error": "Against 31 measured amorphous metals it was 3% high on average, and its root-mean-square error in a change was 9%.", "g_per_cm3": 6.03}, "resistivity": {"method": "Calculated by the Kubo–Greenwood formula, in r²SCAN without spin, by our plane-wave PAW DFT code, at 500 eV on a shifted 3×3×3 mesh. The formula's delta function is broadened to a half-width of 0.1 eV at 1/e of its height. The conductivity is averaged over the axes. The structure is VASP's relaxed one, with no thermal motion, so the temperature enters only by the Fermi function. Spin–orbit coupling, localisation beyond the cell, and a real sample's impurities, voids and surfaces are left out.", "known_error": "It narrowly missed our bar on 93 measured amorphous metals with under 40% of Mn, Fe and Co. It was about 10% low on average, and the root-mean-square error of the logarithm was 26% (32% among films), against 53% for one constant. By a split made afterwards, the 71 that are based on transition metals give 21% against 28%, with 83% of clearly different pairs in the right order, where our bar is 85%. All ten that measure over 300 µΩ cm came out at 0.4 to 0.7 of that. Only one of the 93 held nitrogen, and none was a boride or phosphide of an early transition metal.", "cautions": ["Some of these results are doubtful; see the notes after them."], "at_300_k_microohm_cm": 285.0, "at_other_broadenings_microohm_cm": {"0.05 eV": 439.0, "0.2 eV": 254.0, "0.4 eV": 241.0}, "notes_on_the_results": {"cautions": ["In this cell, the program found no broadening at which the conductivity is level at 300 K.", "Halving or doubling the broadening changes it by over a fifth, so it isn't converged.", "The ten checked alloys that were calculated at over 200 µΩ cm came out at 0.5 to 1.4 of their measured values, and mostly too low."]}}, "density_of_states": {"method": "Our sums over the same levels, in r²SCAN without spin, by our plane-wave PAW DFT code, each broadened by exp(−x²/s²) with s = 0.15 eV, and counting both spins.", "known_error": "It wasn't checked against measurements. A measured Sommerfeld coefficient is larger than the bare one, by the electrons' coupling to vibrations and spins.", "at_the_fermi_level_per_ev_and_atom": 0.24}, "run_times": ["r²SCAN ground state and Kubo–Greenwood sums in our DFT code (100 atoms): 179 s on 16 vCPUs (AMD EPYC)."]}